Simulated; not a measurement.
{"formula": "SrYF5", "space_group": "C2/c", "property": "quasiparticle band gap", "method": {"name": "G₀W₀ from r²SCAN, without phonons or spin–orbit coupling, but for the values that name the coupling", "program": "dft", "known_error": "In our tests on 11 crystals to which it gave over 7 eV, G₀W₀ from r²SCAN missed the measured band gap by 0.45 eV on average and by up to 0.9, and was too wide in all five oxides and too narrow in three of four fluorides."}, "notes": ["For the gap with spin–orbit coupling, each band edge is moved as the coupling moves it in r²SCAN.", "Excitons absorb light below this gap: in our calculations on halides by 0.1 eV in a network with a narrow gap, as in PbI₂, and by 0.5 to 2.3 eV where the gap is wide or the complexes are separate, as in NaCl, LiF and Cs₂TiBr₆.", "The DFT code gives the quasiparticle levels, and our own scripts extrapolate them in plane waves and k-points and interpolate them onto a denser mesh of k-points."], "caution": "Some of these results are doubtful; see the notes after them.", "values": {"band_gap_eV": 11.57, "gap_type": "direct", "valence_top_at": "Γ", "conduction_bottom_at": "Γ", "least_direct_gap_eV": 11.57, "numerical_error_eV": 0.15, "quasiparticle_weight_at_valence_top": 0.81, "quasiparticle_weight_at_conduction_bottom": 0.88, "gap_between_the_same_states_in_r²SCAN_eV": 8.04, "gap_between_the_same_states_with_bare_exchange_eV": 20.1, "band_gap_with_spin_orbit_eV": 11.56, "least_direct_gap_with_spin_orbit_eV": 11.56}, "structure": {"cell": {"a": 4.289, "b": 15.66, "c": 5.673, "beta": 93.2}, "sites": [["Sr", "4e", 0, 0.1766, 0.25], ["Y", "4e", 0, 0.4239, 0.25], ["F", "4e", 0, 0.8757, 0.25], ["F", "8f", 0.0081, 0.3106, 0.0007], ["F", "8f", 0.2354, 0.4617, 0.6028]], "relaxed_in": "r²SCAN", "starting_structure": "a calculated one, made by putting other elements into a structure from the Materials Project or the Crystallography Open Database and relaxing it with the learned potential PET-OMat"}, "ground_state": {"method": "r²SCAN", "program": "dft", "energy_above_hull_meV_per_atom": 16, "band_gap_eV": 8.04, "magnetic_order": "none"}, "notes_on_the_results": {"notes": ["Those differ slightly, which adds to the error of any difference between the runs, and can by itself fail a check.", "On 36 k-points, with the screening and the empty bands cut off at 100 eV, G₀W₀'s gap is an unconverged 10.89 eV. Extrapolating the mesh, from 15 and 36 points, changes that by 0.00 eV. Extrapolating the basis, by runs with harder PAW files and cutoffs of up to 260 eV on a coarser mesh, and by a remainder that is fitted to higher cutoffs in small cells, changes it by +0.67 eV. The numerical error is about ±0.15 eV, mostly from the basis.", "Leaving out phonons usually makes so wide a gap wider than the real one, but G₀W₀ itself can fall short here, and the two errors then partly cancel: against measured gaps with the phonons' narrowing removed, G₀W₀ from r²SCAN was 0.3 eV too narrow in MgO and 0.9 in LiF.", "Spin–orbit coupling changes r²SCAN's gap by under 0.02 eV."]}, "run_times": {"this_property": ["G₀W₀@r²SCAN quasiparticle energies with their ground state, 2 runs (14 atoms, 488 bands, 100 eV screening cutoff): 13 s (2×2×2 k-mesh) and 25 s (15 k-points) on 4 vCPUs (AMD EPYC).", "G₀W₀@r²SCAN quasiparticle energies with their ground state (14 atoms, 36 k-points, 488 bands, 100 eV screening cutoff): 15 s on 16 vCPUs (AMD EPYC).", "G₀W₀@r²SCAN quasiparticle energies with their ground state (14 atoms, 2×2×2 k-mesh, 521 bands, 105 eV screening cutoff): 3.6 min on 4 vCPUs (AMD EPYC).", "G₀W₀@r²SCAN quasiparticle energies with their ground state, 2 runs (14 atoms, 2×2×2 k-mesh): 2.9 min (971 bands, 165 eV screening cutoff) and 11 min (1,867 bands, 260 eV screening cutoff) on 16 vCPUs (AMD EPYC).", "r²SCAN single point with band energies (14 atoms, 48 k-points, bands at 18 k-points): 13 s on 4 vCPUs (Intel Xeon Platinum 8375C).", "r²SCAN+SOC single point with band energies (14 atoms, 48 k-points, with a search for the band edges over many further k-points): 16 s on 16 vCPUs (Intel Xeon).", "Together these used 4.1 vCPU-hours."]}}